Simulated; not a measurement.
{"formula": "YAuSn", "space_group": "F-43m", "property": "band gap under pressure", "method": {"name": "r²SCAN, from cells of slightly less and more volume with the shape and atoms relaxed, at 0 K", "program": "dft", "known_error": "In our tests of r²SCAN on nine mostly stiff crystals without moments, the gap's dE/d ln V was on average 1.0 eV from the measured one and its dE/dP 7 meV per GPa, though a soft crystal's error per GPa can be many times that."}, "notes": ["The remaining notes are on the crystal's structure and ground state.", "In an intermetallic compound, boride, carbide or silicide of a transition metal, the gap in r²SCAN can be too wide as well as too narrow.", "With spin–orbit coupling a gap in r²SCAN is usually too narrow, so it needn't be nearer the real one than the gap without."], "caution": "Some of these results are doubtful; see the notes after them.", "structure": {"cell": {"a": 6.697}, "sites": [["Y", "4a", 0, 0, 0], ["Au", "4c", 0.25, 0.25, 0.25], ["Sn", "4b", 0.5, 0.5, 0.5]], "relaxed_in": "r²SCAN", "starting_structure": "a calculated one from the Alexandria database"}, "values": {"gap_slope_with_pressure_meV_per_GPa": 8.2, "gap_slope_with_log_volume_eV": -0.73, "least_direct_gap_slope_with_log_volume_eV": -7.96, "hydrostatic_bulk_modulus_GPa": 88.9}, "ground_state": {"method": "r²SCAN", "program": "dft", "energy_above_hull_meV_per_atom": 0, "band_gap_eV": 0.13, "band_gap_with_spin_orbit_eV": 0.0, "magnetic_order": "none"}, "notes_on_the_results": {"notes": ["With 1% less and more volume (steps of 0.01 in ln V), and the shape and atoms relaxed, the pressure changes by +0.91 and −0.87 GPa, which is a bulk modulus of 88.9 GPa.", "The r²SCAN gap changes by +7 meV when squeezed and by −7 meV when stretched, so dE/d ln V is −0.73 eV and dE/dP is 8.2 meV per GPa.", "The least direct gap changes by +80 meV when squeezed and by −79 meV when stretched, so its dE/d ln V is −7.96 eV and its dE/dP is 89.4 meV per GPa.", "A slope of under 1 eV in the volume is within the method's error, so even its sign is unsure.", "Spin–orbit coupling closes the gap in r²SCAN, so these values, which leave it out, may be far off.", "The remaining notes are on the crystal's structure and ground state.", "Spin–orbit coupling takes the ground state's density of states at the Fermi level from 0.00 to 0.03 per eV per atom."]}, "run_times": {"this_property": ["r²SCAN relaxation in a fixed cell, 3 runs (3 atoms, 8×8×8 k-mesh, 1 step): 5 to 7 s each on 4 vCPUs (AMD EPYC), summing to 19 s.", "r²SCAN single point with band energies, 2 runs (3 atoms, 7×7×7 k-mesh): 6 s (bands at 72 k-points) and 6 s (bands at 68 k-points) on 4 vCPUs (AMD EPYC).", "Together these used 2.1 vCPU-minutes."]}}